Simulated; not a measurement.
{"step": "HCO* → CH* + O*", "face": "hexagonal MoSi₂(10-11)", "about": "Part of a network of reactions for the thermal atomic layer deposition of MoSi2 on itself. The slab was cut from the crystal at rev-vdW-DF2's lattice (a = 4.612, c = 6.600 Å), and is 6.8 Å thick, with its lowest 45% of atoms held and Si outermost. In rev-vdW-DF2 it had the lowest surface energy, by only 0.7%, of 24 endings of 6 low-index faces that aren't polar, each in its smallest cell, at chemical potentials midway between those of the film's equilibria with its two neighbouring solids. In rev-vdW-DF2's tests of this slab with Cl, CO and an adatom, a finer k-mesh than the energies' moved an energy of adsorption by up to 0.02 eV (1.5%), a wider cell (where the site was the same) by 0.02 eV (1.3%), and more held layers by 0.03 eV (2.0%), where the percentages are of those energies' mean size. The solid MoSi2 of a cycle's reactions is the usual form, against which this one's static energy is +0.028 eV an atom in rev-vdW-DF2. The film is taken to be this form of the crystal, though it may grow in another, or be amorphous.", "method": "Plane-wave PAW DFT in our DFT code. rev-vdW-DF2 made the structures and vibrations, from starts that learned potentials proposed, and r²SCAN+rVV10, optB88-vdW and RPBE are single points on those structures. optB88-vdW is close kin to rev-vdW-DF2, so their agreement shows little, and RPBE has no dispersion, so it binds large fragments too weakly. A star marks what is adsorbed. Each fragment is alone in its cell on a clean face, where a film that grows is crowded and rough. Energies are electronic, with no zero-point energy unless they say so. The slab is Mo18Si42, with its lowest 27 atoms held, in a cell of 1.07 nm² by 22.5 Å, with a dipole correction. Its k-mesh is 2×2 shifted for structures and 3×3 for energies, which are extrapolated from a Gaussian smearing of 0.2 eV. Each energy had a search for lower electronic states. rev-vdW-DF2's also tested for a magnet, and the other methods have spin only where it found one. Wavenumbers are with the slab held still, so by the reduced mass the stretch of a bond to one of its atoms is too low, by up to about half where that atom is much the lighter. Reactants and products are each at their lowest found, and apart, from runs that aren't among those timed here. Atoms count as bonded within 1.22 times the sum of their covalent radii plus 0.1 Å, and hollows of different stacking aren't told apart.", "search": "The learned potential PET-MAD began 18 scans and 40 guesses with the bonds half made, and refined the lowest, which it also tried at 24 other places. Another learned potential climbed from 32 copies of the lowest tops. DFT tried 3 of the lowest paths, and a lower one may exist. Moves between sites and conformers are taken to be faster than the step. One calculator jumped between all these structures, which is the likely cause of any warning on its trajectory's energy.", "known_errors": ["Against 15 barriers of small molecules on Ru, Rh, Ir and NiAl, derived from measurements (three are those of functionals that match molecular beams, one of them RPBE), the mean absolute error was 0.41 eV (46% of the mean size) in rev-vdW-DF2, 0.50 (55%) in r²SCAN+rVV10, 0.35 (39%) in optB88-vdW and 0.16 (18%) in RPBE. On average rev-vdW-DF2 put the 7 from the gas 0.56 eV (77%) too low, the 5 splittings on the surface 0.29 eV (31%) too low and the 3 recombinations 0.28 eV (22%) too high. In rev-vdW-DF2, 29 differences between them of over 0.2 eV (0.87 on average) were 58% off, and 86% had the right sign. So rev-vdW-DF2 missed our pass mark (0.2 eV and 25%, with differences under 50% off and 85% right in sign). RPBE met it. Trends between faces are barely tested. No measured case had a halogen, a precursor or a large ligand, or was on Mo or a silicide.", "A random 162 steps were searched again on PET-MAD alone, about three times as hard and from another seed. In rev-vdW-DF2 its top was over 0.1 eV lower (about 14% of a typical barrier) in 24, and that much higher in 11. Only 10 of the lower ones were converged saddles that lead to the products, and those were at most 0.5 eV lower.", "As a test of the program alone, VASP made r²SCAN+rVV10 single points on the same structures for 1099 steps of smaller fragments without spin. Its barriers differed from our DFT code's by a mean 0.004 eV (0.6% of their mean size), and by at most 0.03."], "outcome": "The top is a saddle that was converged on DFT's forces, with a negative curvature along its mode. DFT relaxations from its two sides gave the structures before and after it. Those could stop at 0.05 eV/Å, so either may be a shelf and no true minimum.", "top_above_the_reactants_eV": {"rev-vdW-DF2": 0.44, "r²SCAN+rVV10": 0.44, "optB88-vdW": 0.42, "RPBE": 0.48, "range": "0.06 eV, 13% of their mean size (0.02 eV without RPBE)"}, "reaction_energy_eV": {"rev-vdW-DF2": -1.0, "r²SCAN+rVV10": -1.22, "optB88-vdW": -0.96, "RPBE": -1.14, "range": "0.26 eV, 24% of their mean size (0.26 eV without RPBE)", "signs": "agree"}, "rates": {"about": "By transition-state theory, at kT/h over the highest in free energy of the top and the two sides, with no tunnelling, diffusion or count of equivalent paths. Where two fragments meet, a constant is per site, and is to be multiplied by both coverages. The adsorbate's atoms vibrate harmonically on a rigid slab, with imaginary modes and those under 50 cm⁻¹ raised to that, which understates the entropy of what is loosely bound.", "°C": [200, 300, 400], "forward": {"rev-vdW-DF2_zero_point_change_to_the_top_eV": -0.05, "rev-vdW-DF2_prefactor_over_the_top_at_300_°C_per_s": "8.3e+12", "log10_rate_constant_per_s": {"rev-vdW-DF2": [8.7, 9.5, 10.0], "r²SCAN+rVV10": [8.7, 9.5, 10.0], "optB88-vdW": [8.9, 9.6, 10.2], "RPBE": [8.2, 9.1, 9.7], "range": [0.7, 0.5, 0.5], "range_without_RPBE": [0.2, 0.1, 0.2]}}, "backward": {"rev-vdW-DF2_zero_point_change_to_the_top_eV": -0.02, "rev-vdW-DF2_prefactor_over_the_top_at_300_°C_per_s": "6.0e+12", "log10_rate_constant_per_s": {"rev-vdW-DF2": [-2.4, 0.3, 2.2], "r²SCAN+rVV10": [-4.7, -1.6, 0.5], "optB88-vdW": [-1.8, 0.8, 2.6], "RPBE": [-4.3, -1.3, 0.8], "range": [2.9, 2.4, 2.1], "range_without_RPBE": [2.9, 2.4, 2.1]}}}, "in_rev-vdW-DF2": {"apart": {"HCO*": "C to 1 Mo and 1 Si; O to 1 Mo and 1 Si", "CH*": "C to 1 Mo and 3 Si", "O*": "O to 2 Si"}, "along_the_path": {"before": {"eV_against_the_top_on_the_structures_mesh": -0.36, "parting_C1–O3_Å": 1.51, "bonded": "C to 1 Mo and 1 Si; O to 2 Si"}, "top": {"eV_against_the_top_on_the_structures_mesh": 0.0, "parting_C1–O3_Å": 2.06, "bonded": "C to 1 Mo and 1 Si; O to 2 Si"}, "after": {"eV_against_the_top_on_the_structures_mesh": -0.25, "parting_C1–O3_Å": 3.27, "bonded": "C to 2 Mo and 2 Si; O to 2 Si"}}, "at_the_top": {"bonds_to_the_slab_Å": {"C1–Si(s)": [1.85], "C1–Mo(s)": [2.1], "O3–Si(s)": [1.75, 1.76]}, "own_bonds_Å": {"C1–H2": 1.09}, "bader_charge_e": -2.34, "bader_charges_e": {"C1": -0.94, "H2": 0.09, "O3": -1.49}, "work_function_eV": {"clean": 5.07, "with_it": 4.98}, "d_band_centre_of_the_bonded_atoms_when_clean_eV": -0.28, "largest_move_of_a_slab_atom_Å": 0.25, "wavenumbers_cm-1": "234i 267 459 487 515 610 805 842 3061", "structure_Å": "C1 0.00 0.00 0.24; H2 0.20 0.30 1.27; O3 0.81 -1.88 0.51; Mo(s) 0.80 0.55 -1.62; Si(s) -1.55 -0.73 -0.47; Si(s) 1.76 -1.82 -0.95; Si(s) -0.24 -3.23 0.09"}}, "run_times": ["a search for a fragment's poses with the learned potential PET-MAD (63 atoms): 254 s on 16 vCPUs (Intel Xeon).", "a search for a step's saddles with the learned potential PET-MAD (63 atoms): 296 s on 16 vCPUs (Intel Xeon).", "rev-vdW-DF2 search for a saddle and its ends in our DFT code, with the learned potential PET-MAD choosing the steps (63 atoms): 586 s on 16 vCPUs (Intel Xeon).", "rev-vdW-DF2 relaxation of a slab in our DFT code (60 atoms): 35 s on 16 vCPUs (Intel Xeon).", "rev-vdW-DF2 single point on a slab in our DFT code, with a search for lower electronic states, 3 runs (60 to 63 atoms): 17 to 202 s each on 16 vCPUs (AMD EPYC).", "r²SCAN+rVV10 single point on a slab in our DFT code, with a search for lower electronic states, 2 runs (60 to 63 atoms): 61 to 122 s each on 16 vCPUs (AMD EPYC).", "optB88-vdW single point on a slab in our DFT code, with a search for lower electronic states, 2 runs (60 to 63 atoms): 37 to 101 s each on 16 vCPUs (AMD EPYC, Intel Xeon).", "RPBE single point on a slab in our DFT code, with a search for lower electronic states, 2 runs (60 to 63 atoms): 16 to 34 s each on 16 vCPUs (AMD EPYC, Intel Xeon).", "searches for saddles and their ends with a learned potential, and not DFT (63 atoms): 25 s on one shared H100.", "rev-vdW-DF2 force constants of an adsorbate by finite differences in our DFT code (63 atoms): 777 s on 16 vCPUs (AMD EPYC)."]}